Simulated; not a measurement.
{"material": "Pnma PtGe(001) on P2₁/m HfTe₃(001)", "family": "joints between two conductors", "design": {"substrate": "HfTe3", "film": "PtGe", "fit": 1}, "method": "One abrupt interface between two stoichiometric slabs in vacuum, at 0 K, with the film strained to the substrate. Indices are on the axes of each space group's standard setting. Each crystal was relaxed beforehand in r²SCAN+rVV10 in VASP. The learned potential PET-MAD ranked its faces and endings, and with D3 chose the arrangement, and but for magnetic metals and some other magnets set the film's thinning and inner displacements and each slab's far face, which DFT holds as they are. r²SCAN+rVV10 in our DFT code (PAW, 480 eV, dipole correction) relaxed up to 6 Å on each side of the interface, and the same atoms of each slab alone, for up to three pairs of endings. The values are those of the pair with the highest work of separation less the cost of its two cuts, which is the potential's less what the bare slabs gain in DFT.", "check_against_measurements": {"summary": "The works were compared with published values for 30 pairs. The 6 pairs of solid elements, whose values rest on estimated surface energies, were 0.27 J/m² off (root mean square), but the 24 of a metal on a carbide, nitride or boride, mostly measured as liquid drops and then raised by 28% (the median by which the solid metals' calculated surface energies exceed their liquids' measured surface tensions), were 1.3 J/m² too high on average, and their differences hardly beat predicting none (1.15 against 1.26 J/m²). The work functions of 41 faces, nearly all of elements, were 0.31 eV off, and 0.11 eV too low on average. Works between other compounds, and the distance, are unchecked. About a fifth of the library was added after this comparison: most of its magnets, ordered alloys and semimetals, every crystal of over 24 atoms, and those with Pr, Nd or a noble gas.", "properties": {"work of separation": {"bar": "missed, with an error in a change of 1.18 J/m², against a bar of 0.45 and 1.44 for predicting no change", "least_change_taken_as_resolved": "1.45 J/m²"}, "contact potential": {"bar": "missed, with an error in a change of 0.41 eV, against a bar of 0.30 and 0.82 for predicting no change", "least_change_taken_as_resolved": "0.45 eV"}}}, "warnings": ["Nothing tests how far the two crystals would react in time, or whether this interface could be grown. Other faces, endings or oxygen contents can give very different values."], "substrate": {"formula": "HfTe3", "space_group": "P2_1/m", "lattice_lengths_A": [5.902, 3.93, 10.174], "face": "(001)", "cells_in_the_ending": 1, "outer_planes_before_relaxing": "Te₂, Hf at 1.7 Å, Te at 2.8 Å", "on_the_relaxed_bare_face": "each element's outermost atom lies at a depth of 0.0 Å for Te and 1.7 Å for Hf", "bare_work_function_eV": 5.11}, "film": {"formula": "PtGe", "space_group": "Pnma", "lattice_lengths_A": [5.757, 3.713, 6.092], "face": "(001)", "cells_in_the_ending": 1, "outer_planes_before_relaxing": "Ge, Pt at 0.6 Å, Pt at 1.3 Å, Ge at 2.0 Å", "on_the_relaxed_bare_face": "each element's outermost atom lies at a depth of 0.0 Å for Ge and 0.8 Å for Pt", "note": "The lattice lengths are the unstrained crystal's, and the bare levels the strained film's.", "bare_work_function_eV": 4.7}, "fit": "5 cells of PtGe(001) on 5 of HfTe₃(001), with [1-10] along [1-10], in 116.0 Å² and 160 atoms; the film is strained by +4.9% and +3.5% in the plane and −4.5% along its normal", "values": {"work_of_separation_J_per_m2": 0.81, "shortest_distance_across_A": 2.71, "contact_potential_eV": -0.42}, "standard_errors": {}, "definitions": {"work_of_separation_J_per_m2": "The energy to part the interface into two relaxed slabs, with the film still strained.", "shortest_distance_across_A": "The shortest distance between an atom of the substrate and one of the film.", "contact_potential_eV": "The film's work function less the substrate's, on the bare faces that join."}, "search": ["the learned potential PET-MAD, with D3's dispersion, relaxed 32 placings, and has a work of separation of 0.83 J/m² for this one", "HfTe₃ ends, before relaxing and in one cell of its face, in Te₂, Hf at 1.7 Å, Te at 2.8 Å", "PtGe ends, before relaxing and in one cell of its face, in Ge, Pt at 0.6 Å, Pt at 1.3 Å, Ge at 2.0 Å"], "other_endings": [], "bonding": "shortest distance across 2.71 Å (Ge–Te, the film's atom first); contacts within 1.17 times their covalent radii and 0.7 Å of both atoms' shortest: Ge–Te 3.4 per nm² at 2.71–2.81 Å, Pt–Te 3.4 per nm² at 2.83–2.90 Å", "structure": {"cell_A": [[3.93, 5.902, 0.0], [-11.791, 11.803, 0.0], [0.0, 0.0, 43.2]], "symbols": "Te Te Hf Te Te Hf Te Te Te Te Hf Te Te Hf Te Te Te Te Hf Te Te Hf Te Te Te Te Hf Te Te Hf Te Te Te Te Hf Te Te Hf Te Te Te Te Hf Te Te Hf Te Te Te Te Hf Te Te Hf Te Te Te Te Hf Te Te Hf Te Te Te Te Hf Te Te Hf Te Te Te Te Hf Te Te Hf Te Te Ge Pt Pt Ge Ge Pt Pt Ge Ge Pt Pt Ge Ge Pt Pt Ge Ge Pt Pt Ge Ge Pt Pt Ge Ge Pt Pt Ge Ge Pt Pt Ge Ge Pt Pt Ge Ge Pt Pt Ge Ge Pt Pt Ge Ge Pt Pt Ge Ge Pt Pt Ge Ge Pt Pt Ge Ge Pt Pt Ge Ge Pt Pt Ge Ge Pt Pt Ge Ge Pt Pt Ge Ge Pt Pt Ge Ge Pt Pt Ge", "substrate_atoms": 80, "positions_from_the_learned_potential_A": [[-6.87, 12.7, 6.91], [-6.88, 15.53, 6.94], [-4.91, 14.11, 8.59], [-8.84, 11.16, 9.74], [-6.88, 14.1, 10.77], [-10.81, 11.16, 11.92], [-8.84, 9.74, 13.57], [-4.91, 12.55, 13.62], [-6.88, 14.13, 16.96], [-10.81, 11.04, 17.02], [-8.84, 9.62, 18.66], [-4.94, 12.57, 19.83], [-6.86, 15.52, 20.86], [-6.9, 12.56, 22.01], [-9.0, 11.14, 23.88], [-4.84, 13.94, 23.76], [-2.94, 6.8, 6.91], [-2.95, 9.63, 6.94], [-0.98, 8.21, 8.59], [-4.91, 5.26, 9.74], [-2.95, 8.2, 10.77], [-2.95, 11.16, 11.92], [-0.98, 9.74, 13.57], [-0.98, 6.65, 13.62], [-2.95, 8.23, 16.96], [-2.95, 11.04, 17.02], [-0.98, 9.62, 18.66], [-0.95, 6.68, 19.81], [-2.95, 9.6, 20.82], [-2.91, 6.65, 21.95], [-4.95, 5.18, 23.55], [-0.98, 8.2, 23.66], [-2.94, 12.7, 6.91], [-6.88, 9.63, 6.94], [-4.91, 8.21, 8.59], [-4.91, 11.16, 9.74], [-6.88, 8.2, 10.77], [-6.88, 11.16, 11.92], [-4.91, 9.74, 13.57], [-4.91, 6.65, 13.62], [-6.88, 8.23, 16.96], [-6.88, 11.04, 17.02], [-4.91, 9.62, 18.66], [-4.92, 6.68, 19.8], [-6.92, 9.6, 20.86], [-2.96, 12.52, 21.96], [-4.98, 10.96, 23.48], [-4.87, 8.06, 23.56], [-10.8, 12.7, 6.91], [0.98, 3.73, 6.94], [-8.84, 14.11, 8.59], [2.95, 5.26, 9.74], [0.98, 2.3, 10.77], [0.98, 5.26, 11.92], [-8.84, 15.64, 13.57], [-8.84, 12.55, 13.62], [0.98, 2.32, 16.96], [0.98, 5.14, 17.02], [-8.84, 15.52, 18.66], [-8.85, 12.58, 19.84], [0.98, 3.73, 20.86], [-10.79, 12.6, 22.0], [2.86, 5.22, 23.5], [-8.76, 14.04, 23.67], [0.99, 6.8, 6.91], [-2.95, 3.73, 6.94], [-0.98, 2.3, 8.59], [-0.98, 5.26, 9.74], [0.98, 8.2, 10.77], [-2.95, 5.26, 11.92], [-0.98, 3.84, 13.57], [2.95, 6.65, 13.62], [0.98, 8.23, 16.96], [-2.95, 5.14, 17.02], [-0.98, 3.72, 18.66], [2.95, 6.7, 19.86], [-2.92, 3.74, 20.86], [0.94, 6.8, 22.02], [-1.0, 5.33, 23.78], [-0.82, 2.35, 23.73], [1.55, 3.27, 36.29], [-5.51, 15.02, 35.72], [-8.33, 13.78, 35.19], [-7.45, 16.27, 34.75], [-10.03, 13.06, 33.49], [-9.07, 15.57, 32.97], [-0.04, 2.57, 32.3], [-7.34, 14.23, 31.72], [1.64, 3.36, 30.63], [-5.59, 14.96, 30.07], [-8.42, 13.83, 29.43], [-7.3, 16.29, 28.74], [-9.99, 13.02, 27.64], [-9.28, 15.56, 27.38], [-0.13, 2.27, 26.51], [-7.43, 14.38, 26.12], [-8.67, 11.53, 36.29], [-3.94, 11.48, 35.72], [-6.76, 10.24, 35.19], [-5.88, 12.73, 34.75], [-8.46, 9.52, 33.49], [-7.5, 12.03, 32.97], [-10.26, 10.84, 32.3], [-5.77, 10.68, 31.72], [-8.59, 11.65, 30.65], [-4.0, 11.39, 30.06], [-6.83, 10.4, 29.43], [-5.71, 12.82, 28.82], [-8.38, 9.65, 27.63], [-7.47, 12.13, 27.22], [-10.23, 10.83, 26.47], [-5.46, 10.87, 26.16], [-7.1, 7.99, 36.29], [-2.36, 7.94, 35.72], [-5.19, 6.7, 35.19], [-4.31, 9.19, 34.75], [-2.96, 11.88, 33.49], [-5.93, 8.49, 32.97], [-4.76, 13.2, 32.3], [-4.2, 7.14, 31.72], [-7.05, 8.18, 30.65], [-2.45, 7.72, 30.03], [-5.34, 6.89, 29.43], [-4.21, 9.2, 28.93], [-2.98, 12.06, 27.59], [-5.97, 8.67, 27.26], [-4.84, 13.34, 26.52], [-4.06, 7.38, 26.12], [-1.6, 10.35, 36.29], [-0.79, 4.4, 35.72], [0.32, 9.06, 35.19], [-2.74, 5.65, 34.75], [-1.38, 8.33, 33.49], [-4.35, 4.95, 32.97], [-3.19, 9.66, 32.3], [-2.62, 3.6, 31.72], [-1.53, 10.53, 30.63], [-0.92, 4.18, 30.02], [0.12, 9.19, 29.36], [-2.65, 5.56, 28.79], [-1.4, 8.11, 27.65], [-4.55, 5.17, 27.18], [-3.11, 9.66, 26.75], [-3.0, 3.53, 26.04], [-0.02, 6.81, 36.29], [-11.01, 12.66, 35.72], [1.89, 5.52, 35.19], [-1.16, 2.11, 34.75], [0.19, 4.79, 33.49], [1.15, 7.31, 32.97], [-1.62, 6.12, 32.3], [2.88, 5.96, 31.72], [0.03, 6.97, 30.63], [-11.11, 12.52, 30.05], [1.66, 5.58, 29.44], [-1.08, 2.02, 28.8], [0.11, 4.61, 27.61], [0.98, 7.3, 27.27], [-1.73, 5.79, 26.48], [2.87, 5.85, 26.14]], "relaxed_positions_A": [[-6.87, 12.7, 6.91], [-6.88, 15.53, 6.94], [-4.91, 14.11, 8.59], [-8.84, 11.16, 9.74], [-6.88, 14.1, 10.77], [-10.81, 11.16, 11.92], [-8.84, 9.74, 13.57], [-4.91, 12.55, 13.62], [-6.88, 14.13, 16.96], [-10.81, 11.04, 17.02], [-8.84, 9.62, 18.66], [-4.94, 12.56, 19.84], [-6.87, 15.51, 20.85], [-6.89, 12.54, 22.01], [-9.01, 11.11, 23.86], [-4.84, 13.94, 23.73], [-2.94, 6.8, 6.91], [-2.95, 9.63, 6.94], [-0.98, 8.21, 8.59], [-4.91, 5.26, 9.74], [-2.95, 8.2, 10.77], [-2.95, 11.16, 11.92], [-0.98, 9.74, 13.57], [-0.98, 6.65, 13.62], [-2.95, 8.23, 16.96], [-2.95, 11.04, 17.02], [-0.98, 9.62, 18.66], [-0.96, 6.67, 19.81], [-2.95, 9.6, 20.81], [-2.93, 6.64, 21.94], [-4.95, 5.17, 23.51], [-0.99, 8.2, 23.62], [-2.94, 12.7, 6.91], [-6.88, 9.63, 6.94], [-4.91, 8.21, 8.59], [-4.91, 11.16, 9.74], [-6.88, 8.2, 10.77], [-6.88, 11.16, 11.92], [-4.91, 9.74, 13.57], [-4.91, 6.65, 13.62], [-6.88, 8.23, 16.96], [-6.88, 11.04, 17.02], [-4.91, 9.62, 18.66], [-4.91, 6.68, 19.79], [-6.91, 9.6, 20.86], [-2.93, 12.52, 21.93], [-4.94, 10.98, 23.52], [-4.87, 8.06, 23.56], [-10.8, 12.7, 6.91], [0.98, 3.73, 6.94], [-8.84, 14.11, 8.59], [2.95, 5.26, 9.74], [0.98, 2.3, 10.77], [0.98, 5.26, 11.92], [-8.84, 15.64, 13.57], [-8.84, 12.55, 13.62], [0.98, 2.32, 16.96], [0.98, 5.14, 17.02], [-8.84, 15.52, 18.66], [-8.84, 12.57, 19.85], [0.98, 3.73, 20.85], [-10.8, 12.62, 21.97], [2.87, 5.25, 23.5], [-8.75, 14.03, 23.69], [0.99, 6.8, 6.91], [-2.95, 3.73, 6.94], [-0.98, 2.3, 8.59], [-0.98, 5.26, 9.74], [0.98, 8.2, 10.77], [-2.95, 5.26, 11.92], [-0.98, 3.84, 13.57], [2.95, 6.65, 13.62], [0.98, 8.23, 16.96], [-2.95, 5.14, 17.02], [-0.98, 3.72, 18.66], [2.95, 6.7, 19.85], [-2.92, 3.73, 20.83], [0.94, 6.79, 21.99], [-1.0, 5.31, 23.77], [-0.84, 2.35, 23.72], [1.57, 3.29, 36.3], [-5.48, 15.04, 35.72], [-8.3, 13.8, 35.2], [-7.43, 16.3, 34.76], [-10.0, 13.08, 33.49], [-9.04, 15.59, 32.98], [-0.02, 2.59, 32.3], [-7.31, 14.25, 31.73], [1.64, 3.36, 30.62], [-5.6, 14.97, 30.07], [-8.41, 13.81, 29.44], [-7.28, 16.32, 28.76], [-9.97, 13.05, 27.58], [-9.23, 15.57, 27.4], [-0.16, 2.24, 26.54], [-7.42, 14.36, 26.15], [-8.64, 11.55, 36.3], [-3.91, 11.5, 35.72], [-6.73, 10.26, 35.2], [-5.85, 12.75, 34.76], [-8.43, 9.54, 33.49], [-7.47, 12.05, 32.98], [-10.24, 10.86, 32.3], [-5.74, 10.7, 31.73], [-8.58, 11.63, 30.64], [-4.01, 11.41, 30.03], [-6.82, 10.36, 29.43], [-5.74, 12.83, 28.84], [-8.33, 9.64, 27.58], [-7.48, 12.12, 27.23], [-10.2, 10.82, 26.48], [-5.53, 10.85, 26.16], [-7.07, 8.01, 36.3], [-2.34, 7.96, 35.72], [-5.16, 6.72, 35.2], [-4.28, 9.21, 34.76], [-2.93, 11.9, 33.49], [-5.9, 8.51, 32.98], [-4.73, 13.22, 32.3], [-4.17, 7.16, 31.73], [-7.05, 8.17, 30.65], [-2.44, 7.73, 30.01], [-5.36, 6.87, 29.43], [-4.24, 9.19, 28.96], [-3.0, 12.09, 27.53], [-5.93, 8.63, 27.24], [-4.93, 13.36, 26.51], [-4.04, 7.37, 26.12], [-1.57, 10.37, 36.3], [-0.76, 4.42, 35.72], [0.34, 9.08, 35.2], [-2.71, 5.67, 34.76], [-1.36, 8.36, 33.49], [-4.33, 4.97, 32.98], [-3.16, 9.68, 32.3], [-2.6, 3.62, 31.73], [-1.53, 10.53, 30.62], [-0.89, 4.2, 30.02], [0.16, 9.21, 29.39], [-2.63, 5.58, 28.8], [-1.39, 8.16, 27.64], [-4.53, 5.2, 27.22], [-3.13, 9.68, 26.8], [-3.08, 3.53, 26.06], [0.0, 6.83, 36.3], [-10.98, 12.68, 35.72], [1.92, 5.54, 35.2], [-1.14, 2.13, 34.76], [0.21, 4.81, 33.49], [1.18, 7.33, 32.98], [-1.59, 6.14, 32.3], [2.91, 5.98, 31.73], [0.05, 6.97, 30.63], [-11.11, 12.56, 30.04], [1.67, 5.57, 29.44], [-1.13, 2.03, 28.82], [0.15, 4.62, 27.56], [0.97, 7.3, 27.26], [-1.73, 5.8, 26.46], [2.8, 5.87, 26.14]], "largest_force_eV_per_A": 0.019}, "run_times": ["structure search with the learned potential PET-MAD and D3 (160 atoms): 226 s on 16 vCPUs (AMD EPYC).", "r²SCAN+rVV10 relaxation of a slab in our DFT code, 3 runs (80 to 160 atoms): 57 to 908 s each on 16 vCPUs (AMD EPYC, Intel Xeon).", "r²SCAN+rVV10 single point of a slab in our DFT code (160 atoms): 265 s on 60 vCPUs (AMD EPYC).", "r²SCAN+rVV10 single point of a slab in our DFT code, 2 runs (80 atoms): 145 to 197 s each on 16 vCPUs (Intel Xeon)."]}